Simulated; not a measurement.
{"material": "amorphous Ge₁₃Se₈₇", "family": "selector and phase-change alloys", "design": {"base": "Se", "second": "Ge", "second_percent": 13, "third": null, "third_percent": 0, "fourth": null, "fourth_percent": 0}, "nominal_atomic_percent": {"Ge": 13.0, "Se": 87.0}, "method": "One cell of this glass, which learned potentials quenched from the melt and DFT then relaxed. One cell's values scatter about the glass's. The melts were cooled under a load, which was chosen to bring six trial glasses near their measured densities. So fast a quench leaves more disorder than a real glass has, and the composition may really crystallise or unmix. VASP then calculated the cells in r²SCAN+rVV10 at one k-point, without spin. A cell counts as relaxed if no force is over 0.15 eV/Å. A learned potential proposes how the ions follow a strain or a field, and directions in which it slides are pinned. That can leave one cell's modulus a fifth too high. The moduli are Voigt's averages, an upper bound. Neighbours are counted within 0.4 Å of the sum of their covalent radii but not across four-membered rings, and their means are over the atoms. The mean bond length averages each kind of bond's median. The formation energy is from the elements' crystals and molecules, whose runs had their own cutoff and k-meshes, with no correction. The electrons' responses are plain r²SCAN's. The spectrum is of independent electrons on a finer mesh, with the empty bands raised by HSE06's shift. Tauc's line is fitted where α is 100,000 to 400,000 per cm. The index is at 1550 nm, from that spectrum alone. The index leaves out the defects' absorption, below the Tauc gap or under 0.25 eV in r²SCAN. A nearly gapless cell's index can be a fifth from the others'.", "check_against_measurements": {"summary": "Against measurements on chalcogenide films and glasses, this method's mean error, and its root-mean-square error in a change, were: density 3% low and 4% (32 cases, and 1 with no value); Young's modulus 14% low and 20% (32 cases); index 7% high and 11% (18 cases); dielectric constant κ 4% high and 24% (8 cases, and 2 with no value); Tauc gap 22% low and 29% (27 cases). Over amorphous materials of all sorts, they were 1% high and 2% for 50 bond lengths, and 1% high and 13% for 53 coordination numbers. Between like materials the Tauc gap did no better than predicting no change. There were too few cases to judge dielectric constant κ. No formation energy or thermal conductivity was compared.", "properties": {"density": {"bar": "met", "least_change_taken_as_resolved": "10%"}, "Young's modulus": {"bar": "missed, with an error in a change of 20%, against a bar of 13% and 44% for predicting no change", "least_change_taken_as_resolved": "22%"}, "refractive index": {"bar": "missed, with an error in a change of 11%, against a bar of 3.5% and 22% for predicting no change", "least_change_taken_as_resolved": "13%"}, "mean bond length": {"bar": "missed, with an error in a change of 2.7% among films, against a bar of 2% and 22% for predicting no change", "least_change_taken_as_resolved": "4%"}, "mean coordination number": {"bar": "missed, with an error in a change of 13% (15% among films), against a bar of 10% and 69% for predicting no change", "least_change_taken_as_resolved": "17%"}}, "failed": {"Tauc gap, between like materials": "an error in a change of 29%, against a bar of 9% and 24% for predicting no change"}}, "atoms_in_the_cell": {"Ge": 13, "Se": 87}, "density_g_per_cm3": 4.183, "youngs_modulus_gpa": 9.081, "mean_coordination": 2.26, "mean_bond_length_angstrom": 2.369, "formation_energy_ev_per_atom": -0.027, "static_dielectric_constant": 7.778, "refractive_index": 2.516, "tauc_gap_ev": 1.599, "bulk_modulus_gpa": 9.806, "shear_modulus_gpa": 3.374, "electronic_dielectric_constant": 6.344, "hse06_gap_between_levels_at_gamma_ev": 1.952, "failures": [], "structure_from_the_learned_potential": {"cubic_cell_side_angstrom": 14.541, "positions_angstrom": {"Ge": [[5.397, 1.722, 7.987], [3.494, 0.923, 13.633], [9.189, 9.235, 10.886], [9.335, 10.073, 5.456], [13.38, 0.931, 7.422], [0.117, 13.828, 9.628], [14.019, 7.322, 1.199], [5.184, 6.761, 3.454], [9.979, 13.259, 0.113], [5.821, 4.298, 5.795], [5.959, 8.403, 11.728], [7.443, 10.035, 7.829], [3.038, 4.409, 7.834]], "Se": [[0.649, 6.019, 2.809], [2.227, 1.683, 11.729], [7.709, 4.419, 1.468], [9.022, 9.809, 13.19], [11.381, 6.042, 5.755], [8.841, 3.783, 10.59], [1.99, 5.638, 6.036], [8.912, 0.247, 9.525], [14.339, 13.305, 7.338], [11.634, 11.578, 14.171], [13.458, 12.781, 0.528], [3.115, 2.084, 7.275], [3.674, 8.441, 14.167], [11.542, 6.764, 7.95], [11.073, 0.818, 0.554], [11.98, 7.75, 2.355], [1.561, 9.027, 13.188], [10.952, 2.997, 9.967], [2.247, 11.13, 5.08], [8.597, 0.428, 2.892], [5.256, 9.113, 8.214], [0.544, 9.414, 0.71], [9.751, 4.322, 6.077], [5.62, 2.851, 10.05], [13.592, 0.986, 3.069], [10.385, 13.629, 8.095], [12.925, 9.63, 5.523], [0.943, 7.351, 7.37], [13.357, 4.587, 3.134], [2.561, 1.874, 1.069], [8.808, 8.311, 6.964], [11.4, 8.33, 10.824], [6.45, 1.324, 2.521], [13.61, 2.838, 1.6], [5.245, 5.263, 7.908], [11.312, 11.25, 6.007], [5.265, 14.373, 3.915], [0.838, 1.402, 4.47], [9.988, 4.621, 2.325], [4.577, 6.772, 12.812], [8.472, 13.475, 12.851], [9.931, 0.395, 11.625], [3.462, 7.986, 4.576], [0.518, 12.095, 3.84], [8.107, 5.158, 13.872], [3.662, 10.147, 3.474], [7.775, 7.342, 10.645], [12.4, 4.631, 10.806], [6.135, 8.083, 1.742], [3.679, 13.411, 2.495], [2.435, 13.537, 10.12], [3.382, 13.071, 13.535], [13.849, 1.511, 9.693], [4.789, 9.956, 10.328], [6.991, 2.317, 6.308], [4.344, 4.769, 2.446], [5.857, 13.938, 8.19], [13.08, 0.259, 13.973], [8.741, 12.768, 2.096], [11.122, 0.824, 6.705], [6.676, 9.926, 13.464], [13.567, 6.305, 13.615], [11.202, 5.992, 13.872], [10.17, 3.136, 4.082], [13.633, 10.267, 3.372], [0.786, 3.229, 12.851], [14.397, 2.683, 6.189], [9.167, 9.404, 3.202], [2.252, 7.249, 9.321], [5.944, 0.838, 11.335], [2.302, 3.945, 14.466], [8.483, 11.131, 9.671], [4.083, 13.109, 6.856], [3.878, 3.638, 4.472], [7.058, 5.95, 4.705], [13.336, 12.694, 11.217], [12.672, 9.627, 9.322], [6.77, 9.768, 3.247], [10.714, 8.027, 0.364], [4.935, 12.548, 0.656], [5.72, 1.723, 13.464], [2.899, 11.91, 8.515], [14.25, 10.599, 10.732], [2.008, 4.969, 9.896], [7.569, 11.571, 6.004], [8.837, 3.076, 12.816], [13.374, 5.548, 8.874]]}}, "structure_relaxed_by_dft": {"cubic_cell_side_angstrom": 14.584, "positions_angstrom": {"Ge": [[5.448, 1.624, 8.05], [3.307, 0.878, 13.764], [9.135, 9.382, 11.12], [9.339, 9.988, 5.566], [13.413, 1.02, 7.47], [0.107, 13.882, 9.621], [14.043, 7.302, 1.116], [5.39, 6.635, 3.417], [10.1, 13.384, 0.048], [5.991, 4.192, 5.8], [5.88, 8.614, 11.931], [7.446, 10.075, 7.991], [3.15, 4.325, 7.787]], "Se": [[0.786, 6.116, 2.721], [2.108, 1.598, 11.807], [7.842, 4.405, 1.385], [8.911, 9.961, 13.424], [11.486, 6.208, 5.687], [8.854, 4.099, 10.448], [2.19, 5.54, 5.916], [8.907, 0.336, 9.531], [14.406, 13.448, 7.304], [11.72, 11.661, 14.21], [13.575, 12.865, 0.476], [3.212, 1.993, 7.226], [3.529, 8.641, 14.317], [11.597, 6.799, 7.915], [11.209, 0.9, 0.453], [12.033, 7.68, 2.339], [1.485, 9.086, 13.139], [10.916, 3.127, 9.974], [2.515, 11.008, 4.947], [8.745, 0.365, 2.999], [5.27, 9.136, 8.386], [0.253, 9.48, 0.482], [10.02, 4.338, 5.954], [5.609, 2.654, 10.165], [13.757, 1.023, 3.016], [10.385, 13.717, 8.142], [13.014, 9.656, 5.573], [0.928, 7.181, 7.167], [13.589, 4.653, 3.188], [2.563, 2.112, 1.078], [8.76, 8.291, 7.152], [11.298, 8.373, 10.935], [6.668, 1.336, 2.586], [13.725, 2.947, 1.589], [5.361, 5.17, 7.897], [11.321, 11.192, 6.099], [5.374, 14.506, 4.033], [0.859, 1.46, 4.525], [10.188, 4.407, 2.118], [4.537, 6.967, 13.037], [8.539, 13.596, 12.87], [9.823, 0.629, 11.661], [3.645, 7.833, 4.546], [0.753, 12.008, 3.813], [8.075, 5.403, 13.905], [3.782, 9.906, 3.268], [7.684, 7.498, 10.894], [12.463, 4.7, 10.77], [6.262, 8.046, 1.71], [3.504, 14.024, 2.795], [2.409, 13.432, 10.117], [2.811, 13.119, 14.001], [13.89, 1.534, 9.761], [4.647, 10.049, 10.435], [7.135, 2.221, 6.443], [4.524, 4.662, 2.404], [5.87, 13.863, 8.252], [13.201, 0.269, 13.915], [8.875, 12.82, 2.014], [11.152, 0.853, 6.751], [6.574, 10.25, 13.57], [13.548, 6.111, 13.682], [11.132, 5.94, 13.925], [10.437, 3.084, 4.007], [13.768, 10.27, 3.452], [0.772, 3.308, 12.834], [14.393, 2.769, 6.189], [9.25, 9.278, 3.325], [2.215, 7.233, 9.121], [5.723, 0.547, 11.368], [2.354, 4.084, 14.328], [8.433, 11.241, 9.829], [4.146, 13.086, 6.842], [4.035, 3.564, 4.456], [7.26, 5.816, 4.683], [13.367, 12.743, 11.219], [12.515, 9.673, 9.398], [6.857, 9.742, 3.217], [10.745, 7.989, 0.39], [4.366, 12.586, 1.06], [5.611, 1.354, 13.544], [2.808, 11.904, 8.416], [14.184, 10.602, 10.724], [2.047, 4.971, 9.797], [7.604, 11.542, 6.101], [8.471, 3.351, 12.638], [13.444, 5.558, 8.822]]}}, "run_times": ["melt and quench on a learned NEP in LAMMPS, and an anneal on PET-MAD-S 1.6, 6 runs (100 atoms): 1,017 to 1,176 s each on 4 vCPUs (AMD EPYC).", "r²SCAN+rVV10 relaxation in VASP, 6 runs (100 atoms): 419 to 1,394 s each on 16 vCPUs (AMD EPYC, Intel Xeon).", "r²SCAN response to a field in VASP, 4 runs (100 atoms): 1,556 to 2,713 s each on 16 vCPUs (AMD EPYC, Intel Xeon).", "r²SCAN+rVV10 force constants in VASP, 4 runs (100 atoms): 527 to 713 s each on 16 vCPUs (AMD EPYC).", "r²SCAN+rVV10 elastic constants in VASP, 6 runs (100 atoms): 712 to 1,462 s each on 16 vCPUs (AMD EPYC, Intel Xeon).", "HSE06 levels in VASP, 4 runs (100 atoms): 146 to 240 s each on 16 vCPUs (AMD EPYC, Intel Xeon).", "r²SCAN optical spectrum in VASP, 4 runs (100 atoms): 519 to 1,021 s each on 16 vCPUs (AMD EPYC)."]}